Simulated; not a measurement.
{"property": "binding energies and charge levels of a defect pair", "host": "rock-salt MgO", "formula": "MgO", "space_group": "Fm-3m", "defect": "Sc on a site of Mg next to a vacancy of Mg", "symbol": "Sc_Mg–v_Mg", "method": "The defects' values and the gaps are calculated by DFT, and not measured. The main ones are the hybrid HSE06's, with PBE0's and r²SCAN's beside them where those were obtained. The program is the DFT code (and for some runs version 0.2.0), a plane-wave PAW code, at 420 eV, with one mean-value k-point in each supercell. In every functional the cell is held at r²SCAN's lattice, and the host's sites and the distances between them are r²SCAN's. At each charge r²SCAN relaxed many starts in the small cell (sites, bonds made or broken, spins and random moves), and the best of those in the main cell. HSE06 then relaxed the best few at the charges that might be stable, with further starts where a carrier might settle on one atom. PBE0, whose gap is wider, relaxed HSE06's lowest states again. Charged cells have Kumagai and Oba's correction (Phys. Rev. B 89, 195205), by our own code, with the static permittivity. Band edges are the perfect crystal's in the same functional, a hybrid's from a coarse mesh plus r²SCAN's change to a fine one, and they aren't shifted to the measured gap. As a check of the size, r²SCAN's lowest structures were relaxed again in the large cell. There is no spin–orbit coupling, dispersion term or vibrational energy. Each run's spin is collinear and fixed. Open shells with no net spin were tried only on dangling bonds in a covalent crystal, or where some moments had turned over by themselves. Holes on separate anions were mostly tried only with parallel spins, so their net spin is undecided.", "known_error": "Against 60 measured levels of pairs, most of them in Si and none a deep one in an oxide, this method's HSE06 missed by 0.09 eV on average and by at most 0.42, so close levels or spins may be in the wrong order, and 14 of the 60 came out metastable or at or beyond a band's edge. Against 18 measured binding energies HSE06 missed by 0.21 eV on average and by at most 0.74, nearly always binding too strongly. Other functionals' values weren't checked against measurements. Levels in wide-gap oxides and nitrides are probably less sure, since they move with the share of exact exchange. The large cell moved about 95% of r²SCAN's levels and bindings by 0.09 eV or less, though it tends to move a layered host's further. Searching 61 defects again, with three times the random moves, found a lower state in HSE06 for 5 of them, by 0.2 to 0.5 eV, and at 7 of 183 stable charges.", "definitions": "The two parts are nearest neighbours of their kinds of site, and an interstitial lies beside its partner or on an atom beside it. A binding energy is the separate parts' energy less the pair's, so it's positive where they attract. At a fixed charge the parts share it in the cheapest way that their counted states allow, which may leave a hole (h⁺) or an electron (e⁻) to the crystal. At a given Fermi level each has its own stable charge, and electrons come and go at that level. A neutral defect is the lowest of its neutral state and its charged ones with their carriers given to the crystal, at the band's edge or self-trapped. Each charge has the lowest sites, shape and spin that were found for it, so a level may join states on unlike sites. Levels are thermodynamic. Stable charges, structures and unlabelled values are HSE06's. A level at or just beyond an edge is of a localised state, and may lie inside the real gap, above all where HSE06's is too narrow. Another functional's values are for the same charges, from its own valence band, and may lie outside its own gap. They're left out where no such state was obtained in it, or its lowest isn't counted. A state isn't counted if a carrier has over 30% of its weight spread on the far half of the atoms, so shallow, hydrogen-like levels are missing, and such a donor or acceptor shows as charged across the gap. Nor is one in which the host breaks down at an extreme charge, by joining its anions with more holes than the parts bring or by further atoms leaving their sites, though most that have a milder charge's shape do count, as do most pairs with v_O at +2. Such states weren't searched in full. A state's energy is its cell's less the perfect cell's, with its electrons exchanged at the valence band's top and no reservoir for its atoms. Its nearest atoms are in Å from its middle. An atom's moment is the spin in its share of the cell, which can be a neighbour's dangling bond's. A small v is a vacancy.", "notes_with_values_in_HSE06_unless_they_name_another_method": ["Some of these results are doubtful; see the notes after them."], "band_gap_eV": {"HSE06": 6.54, "PBE0": 7.28, "r2SCAN": 5.68}, "binding_energies": {"at_fixed_charge": [{"reaction": "Sc_Mg(+1) + v_Mg(+1) → Sc_Mg–v_Mg(+2)", "binding_eV": {"HSE06": 0.07, "PBE0": 0.06, "r2SCAN": 0.01}}, {"reaction": "Sc_Mg(+1) + v_Mg(0) → Sc_Mg–v_Mg(+1)", "binding_eV": {"HSE06": 0.36, "PBE0": 0.35, "r2SCAN": 0.34, "r2SCAN_in_the_large_cell": 0.36}}, {"reaction": "Sc_Mg(+1) + v_Mg(-1) → Sc_Mg–v_Mg(0)", "binding_eV": {"HSE06": 0.73, "PBE0": 0.73, "r2SCAN": 0.7, "r2SCAN_in_the_large_cell": 0.69}}, {"reaction": "Sc_Mg(+1) + v_Mg(-2) → Sc_Mg–v_Mg(-1)", "binding_eV": {"HSE06": 1.05, "PBE0": 1.05, "r2SCAN": 1.07, "r2SCAN_in_the_large_cell": 1.04}}], "by_fermi_level_in_HSE06": [{"fermi_level": "the valence band's top", "reaction": "Sc_Mg(+1) + v_Mg(+2) + e⁻ → Sc_Mg–v_Mg(+2)", "binding_eV": {"HSE06": 0.03}}, {"fermi_level": "mid-gap", "reaction": "Sc_Mg(+1) + v_Mg(-2) → Sc_Mg–v_Mg(-1)", "binding_eV": {"HSE06": 1.05}}, {"fermi_level": "the conduction band's bottom", "reaction": "Sc_Mg(0) + v_Mg(-2) → Sc_Mg–v_Mg(-1) + e⁻", "binding_eV": {"HSE06": 0.77}}], "between_neutral_defects_in_HSE06": {"binding_eV": {"HSE06": 6.25}, "with_their_carriers_in_the_crystal": []}, "further_apart_in_r2SCAN": {"charge": -1, "about": "Some pairings beyond nearest neighbours, on the nearest pair's kinds of site, each relaxed once at its spin, with no search. A negative energy means that it's bound more strongly.", "pairings": [{"sites_apart_Å": 4.21, "energy_above_the_nearest_pair_eV": {"r2SCAN": 0.25}}]}}, "stable_charges_in_HSE06": [2, 1, 0, -1], "charge_transition_levels": [{"transition": "(+2/+1)", "above_valence_band_eV": {"HSE06": 0.04, "PBE0": 0.41, "r2SCAN": -0.41}, "below_conduction_band_in_HSE06_eV": 6.5}, {"transition": "(+1/0)", "above_valence_band_eV": {"HSE06": 0.38, "PBE0": 0.75, "r2SCAN": -0.08, "r2SCAN_in_the_large_cell": -0.06}, "below_conduction_band_in_HSE06_eV": 6.16}, {"transition": "(0/-1)", "above_valence_band_eV": {"HSE06": 0.74, "PBE0": 1.12, "r2SCAN": 0.29, "r2SCAN_in_the_large_cell": 0.3}, "below_conduction_band_in_HSE06_eV": 5.8}], "parts_alone": {"Sc_Mg": {"stable_charges_in_HSE06": [1, 0], "charge_transition_levels": [{"transition": "(+1/0)", "above_valence_band_eV": {"HSE06": 6.27, "PBE0": 6.65, "r2SCAN": 5.56, "r2SCAN_in_the_large_cell": 5.56}, "below_conduction_band_in_HSE06_eV": 0.27}]}, "v_Mg": {"stable_charges_in_HSE06": [2, 1, 0, -1, -2], "charge_transition_levels": [{"transition": "(+2/+1)", "above_valence_band_eV": {"HSE06": 0.03, "PBE0": 0.4, "r2SCAN": -0.37, "r2SCAN_in_the_large_cell": -0.3}, "below_conduction_band_in_HSE06_eV": 6.51}, {"transition": "(+1/0)", "above_valence_band_eV": {"HSE06": 0.34, "PBE0": 0.7, "r2SCAN": -0.09, "r2SCAN_in_the_large_cell": -0.07}, "below_conduction_band_in_HSE06_eV": 6.2}, {"transition": "(0/-1)", "above_valence_band_eV": {"HSE06": 0.75, "PBE0": 1.13, "r2SCAN": 0.28, "r2SCAN_in_the_large_cell": 0.27}, "below_conduction_band_in_HSE06_eV": 5.79}, {"transition": "(-1/-2)", "above_valence_band_eV": {"HSE06": 1.06, "PBE0": 1.43, "r2SCAN": 0.66, "r2SCAN_in_the_large_cell": 0.65}, "below_conduction_band_in_HSE06_eV": 5.48}]}}, "states": [{"method": "HSE06", "charge": 2, "stable_for_fermi_levels_eV": [0.0, 0.04], "net_spin_μB": 3, "structure": "One Sc lies on a 6-fold site of Mg, with 6 O at 2.04 to 2.16 Å. A 6-fold site of Mg is empty, 2.89 Å from the Sc. Its largest moments, in μB, are 0.76 on O, 0.75 on O, 0.55 on O and 0.54 on O.", "energy_eV": {"HSE06": 1716.526}, "of_which_Kumagai_Oba_correction_eV": 0.521, "nearest_atoms": ["Sc 0.00 1.02 1.02", "O 0.00 1.22 -1.01", "O 0.00 -1.01 1.21", "O -2.09 1.07 1.07", "O 2.09 1.07 1.07", "O 0.00 -1.05 -3.12", "O 2.10 -1.03 -1.02", "O 0.00 -3.12 -1.05", "O -2.11 -1.02 -1.02", "O 0.00 3.18 1.10", "O 0.00 1.09 3.18"], "next_state_found": {"method": "HSE06", "higher_by_eV": {"HSE06": 0.36}, "net_spin_μB": 3, "structure": "One Sc lies on a 6-fold site of Mg, with 6 O at 2.02 to 2.18 Å. A 6-fold site of Mg is empty, 2.94 Å from the Sc. Its largest moments, in μB, are 0.80 on O, 0.75 on O, 0.70 on O, 0.19 on O and 0.16 on O."}}, {"method": "HSE06", "charge": 1, "stable_for_fermi_levels_eV": [0.04, 0.38], "net_spin_μB": 2, "structure": "One Sc lies on a 6-fold site of Mg, with 6 O at 2.04 to 2.18 Å. A 6-fold site of Mg is empty, 2.86 Å from the Sc. Its largest moments, in μB, are 0.77 on O, 0.77 on O, 0.11 on O and 0.11 on O.", "energy_eV": {"HSE06": 1716.57}, "of_which_Kumagai_Oba_correction_eV": 0.102, "nearest_atoms": ["Sc 0.00 1.01 -1.01", "O 0.00 1.22 1.02", "O 0.00 -1.02 -1.22", "O 2.10 1.08 -1.08", "O -2.10 1.08 -1.08", "O 0.00 -1.02 3.11", "O 0.00 -3.12 1.02", "O 0.00 3.19 -1.10", "O 0.00 1.10 -3.19", "O 2.21 -1.02 1.02", "O -2.21 -1.02 1.02", "Mg -2.09 -1.05 -1.04", "Mg 2.09 -1.05 -1.05", "Mg 2.09 1.05 1.05", "Mg -2.10 1.05 1.05"]}, {"method": "HSE06", "charge": 0, "stable_for_fermi_levels_eV": [0.38, 0.74], "net_spin_μB": 1, "structure": "One Sc lies on a 6-fold site of Mg, with 6 O at 2.02 to 2.18 Å. A 6-fold site of Mg is empty, 2.86 Å from the Sc. Its largest moments, in μB, are 0.78 on O.", "energy_eV": {"HSE06": 1716.953}, "of_which_Kumagai_Oba_correction_eV": 0, "nearest_atoms": ["Sc 0.00 1.01 -1.01", "O 0.00 1.22 1.00", "O 0.00 -1.02 -1.23", "O 0.00 -3.11 1.01", "O 2.10 1.08 -1.09", "O -2.10 1.08 -1.09", "O 0.00 3.19 -1.10", "O 0.00 1.10 -3.19", "O 0.00 -1.03 3.24", "O -2.23 -1.02 1.00", "O 2.24 -1.02 1.00", "Mg 2.04 -1.02 3.06", "Mg -2.04 -1.02 3.06", "Mg 0.00 1.03 3.07", "Mg 2.10 1.03 1.05", "Mg -2.10 1.03 1.05", "Mg 2.10 -1.05 -1.04", "Mg -2.10 -1.05 -1.04"], "next_state_found": {"method": "HSE06", "higher_by_eV": {"HSE06": 0.04}, "net_spin_μB": 1, "structure": "One Sc lies on a 6-fold site of Mg, with 6 O at 2.03 to 2.17 Å. A 6-fold site of Mg is empty, 2.87 Å from the Sc. Its largest moments, in μB, are 0.78 on O."}}, {"method": "HSE06", "charge": -1, "stable_for_fermi_levels_eV": [0.74, 6.54], "net_spin_μB": 0, "structure": "One Sc lies on a 6-fold site of Mg, with 6 O at 2.02 to 2.18 Å. A 6-fold site of Mg is empty, 2.86 Å from the Sc.", "energy_eV": {"HSE06": 1717.696}, "of_which_Kumagai_Oba_correction_eV": 0.215, "nearest_atoms": ["Sc 0.00 1.01 -1.01", "O 0.00 1.23 1.00", "O 0.00 -1.00 -1.23", "O -2.10 1.09 -1.09", "O 2.10 1.09 -1.09", "O 0.00 3.19 -1.10", "O 0.00 1.10 -3.19", "O 0.00 -1.00 3.25", "O 0.00 -3.25 1.01", "O -2.24 -1.00 1.00", "O 2.24 -1.00 1.00", "Mg 0.00 -3.05 3.04", "Mg 2.03 -1.01 3.05", "Mg -2.04 -1.01 3.05", "Mg -2.03 -3.05 1.01", "Mg 2.04 -3.05 1.01", "Mg 0.00 1.02 3.07", "Mg 0.00 -3.08 -1.03", "Mg 2.10 -1.05 -1.03", "Mg -2.10 -1.05 -1.04", "Mg 2.10 1.03 1.05", "Mg -2.10 1.03 1.05"]}, {"method": "HSE06", "charge": -2, "stable_for_fermi_levels_eV": null, "net_spin_μB": 1, "structure": "One Sc lies on a 6-fold site of Mg, with 6 O at 2.09 to 2.26 Å. A 6-fold site of Mg is empty, 2.87 Å from the Sc. Its largest moments, in μB, are 0.75 on Sc.", "energy_eV": {"HSE06": 1724.827}, "of_which_Kumagai_Oba_correction_eV": 0.799}], "search": {"charges_tried": [-3, -2, -1, 0, 1, 2], "r2SCAN_relaxations_in_the_small_cell": 269, "r2SCAN_relaxations_in_the_main_cell": 13, "HSE06_relaxations": 18}, "host_crystal": {"lattice": "relaxed in r²SCAN", "primitive_cell_Å": ["2.1022 -2.1022 0.0000", "-2.1022 0.0000 -2.1022", "2.1022 2.1022 0.0000"], "atoms_Å": ["Mg 0.0000 0.0000 0.0000", "O 2.1022 0.0000 0.0000"], "static_permittivity_in_r2SCAN_xx_yy_zz": [9.8, 9.8, 9.8], "supercells": {"small": {"atoms": 78, "nearest_image_Å": 9.9}, "main": {"atoms": 160, "nearest_image_Å": 12.6, "matrix": [[1, 4, 5], [-1, -2, 3], [3, -2, -1]], "k_point": [0.23, -0.23, -0.25]}, "large": {"atoms": 350, "nearest_image_Å": 16}}}, "notes_on_the_results": {"notes_with_values_in_HSE06_unless_they_name_another_method": ["v_Mg(+2) has another spin within 0.1 eV, so its spin is undecided."]}, "run_times": ["search of many r²SCAN relaxations, four at a time, in the small cell, 10 runs (77 to 78 atoms): 483 to 1,324 s each on 16 vCPUs (AMD EPYC, Intel Xeon).", "r²SCAN relaxation, in the main cell, 15 runs: 43 to 153 s each on 8 vCPUs (AMD EPYC).", "HSE06 band edges, in the primitive cell (2 atoms): 10 s on 32 vCPUs (AMD EPYC).", "r²SCAN band edges, in the primitive cell, 2 runs (2 atoms): 6 to 21 s each on 32 vCPUs (AMD EPYC).", "HSE06 relaxation, in the main cell, 19 runs: 5 to 19 s each on one H100.", "r²SCAN relaxation, in the large cell, 5 runs: 5 to 9 s each on one H100.", "PBE0 relaxation, in the main cell, 5 runs: 5 to 11 s each on one H100.", "PBE0 band edges, in the primitive cell (2 atoms): 7 s on 32 vCPUs (AMD EPYC)."]}